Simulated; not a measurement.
{"formula": "InP3O9", "space_group": "Cc", "property": "shifts of the vibrations at Γ with pressure", "method": {"name": "harmonic modes at Γ, from force constants by perturbation theory in r²SCAN, in cells with 2% less and more volume, with the shape and atoms relaxed", "program": "The DFT code, with our own scripts for the modes and their slopes", "known_error": "In our tests on 14 insulators without moments, half of 62 measured slopes, all under 10 cm⁻¹ per GPa, were met within 0.4, and nine in ten within 1.1."}, "notes": ["A Grüneisen parameter is −d ln ν/d ln V, and a slope is that times the frequency over the bulk modulus, both at zero pressure and 0 K.", "In our tests, two codes' Grüneisen parameters differed by up to 0.15 for lines above 170 cm⁻¹, and mostly by up to 0.4 for those from 90 to 150, and none under 90 was compared. For a line near 90 cm⁻¹ that pressure softens fast, they were −5.9 and −4.4.", "Polar modes are taken at their transverse frequencies.", "The cell's angles change too, so the axes' changes needn't add up to the volume's.", "The remaining notes are on the crystal's structure and ground state.", "The gap in r²SCAN is typically 20 to 30% too narrow, by our tests."], "values": {"highest_mode_slope_cm-1_per_GPa": 2.9, "highest_mode_gruneisen_parameter": 0.1, "least_gruneisen_parameter_of_modes_from_50_cm-1": -0.7, "modes": [{"frequency_cm-1": 76, "symmetry": "A″", "allowed_in": "Raman and infrared", "gruneisen_parameter": 1.3, "slope_cm-1_per_GPa": 2.0, "kinetic_energy_and_motion": "O 70%, In 19%"}, {"frequency_cm-1": 93, "symmetry": "A″", "allowed_in": "Raman and infrared", "gruneisen_parameter": 1.0, "slope_cm-1_per_GPa": 2.0, "kinetic_energy_and_motion": "O 63%, P 21%, In 16%"}, {"frequency_cm-1": 94, "symmetry": "A′", "allowed_in": "Raman and infrared", "gruneisen_parameter": 1.2, "slope_cm-1_per_GPa": 2.3, "kinetic_energy_and_motion": "O 62%, In 25%"}, {"frequency_cm-1": 104, "symmetry": "A′", "allowed_in": "Raman and infrared", "gruneisen_parameter": -0.7, "slope_cm-1_per_GPa": -1.4, "kinetic_energy_and_motion": "O 78%"}, {"frequency_cm-1": 108, "symmetry": "A″", "allowed_in": "Raman and infrared", "gruneisen_parameter": 0.5, "slope_cm-1_per_GPa": 1.0, "kinetic_energy_and_motion": "O 54%, P 25%, In 22%"}, {"frequency_cm-1": 116, "symmetry": "A′", "allowed_in": "Raman and infrared", "gruneisen_parameter": 1.1, "slope_cm-1_per_GPa": 2.6, "kinetic_energy_and_motion": "O 62%, P 25%"}, {"frequency_cm-1": 120, "symmetry": "A″", "allowed_in": "Raman and infrared", "gruneisen_parameter": 0.2, "slope_cm-1_per_GPa": 0.6, "kinetic_energy_and_motion": "O 74%, P 17%"}, {"frequency_cm-1": 127, "symmetry": "A′", "allowed_in": "Raman and infrared", "gruneisen_parameter": 2.0, "slope_cm-1_per_GPa": 5.4, "kinetic_energy_and_motion": "O 85%"}, {"frequency_cm-1": 132, "symmetry": "A″", "allowed_in": "Raman and infrared", "gruneisen_parameter": 1.2, "slope_cm-1_per_GPa": 3.3, "kinetic_energy_and_motion": "O 55%, In 35%"}, {"frequency_cm-1": 141, "symmetry": "A′", "allowed_in": "Raman and infrared", "gruneisen_parameter": 1.1, "slope_cm-1_per_GPa": 3.3, "kinetic_energy_and_motion": "O 67%, In 19%"}, {"frequency_cm-1": 141, "symmetry": "A″", "allowed_in": "Raman and infrared", "gruneisen_parameter": 0.6, "slope_cm-1_per_GPa": 1.7, "kinetic_energy_and_motion": "O 66%, In 26%"}, {"frequency_cm-1": 164, "symmetry": "A′", "allowed_in": "Raman and infrared", "gruneisen_parameter": 1.7, "slope_cm-1_per_GPa": 5.8, "kinetic_energy_and_motion": "O 68%, In 20%"}, {"frequency_cm-1": 167, "symmetry": "A′", "allowed_in": "Raman and infrared", "gruneisen_parameter": 0.3, "slope_cm-1_per_GPa": 1.0, "kinetic_energy_and_motion": "O 49%, In 46%"}, {"frequency_cm-1": 178, "symmetry": "A″", "allowed_in": "Raman and infrared", "gruneisen_parameter": 0.2, "slope_cm-1_per_GPa": 0.8, "kinetic_energy_and_motion": "O 48%, In 43%"}, {"frequency_cm-1": 199, "symmetry": "A″", "allowed_in": "Raman and infrared", "gruneisen_parameter": 0.79, "slope_cm-1_per_GPa": 3.3, "kinetic_energy_and_motion": "O 72%, P 16%"}, {"frequency_cm-1": 210, "symmetry": "A″", "allowed_in": "Raman and infrared", "gruneisen_parameter": 1.46, "slope_cm-1_per_GPa": 6.5, "kinetic_energy_and_motion": "O 65%, In 20%"}, {"frequency_cm-1": 218, "symmetry": "A′", "allowed_in": "Raman and infrared", "gruneisen_parameter": 0.67, "slope_cm-1_per_GPa": 3.1, "kinetic_energy_and_motion": "O 74%, P 15%"}, {"frequency_cm-1": 219, "symmetry": "A″", "allowed_in": "Raman and infrared", "gruneisen_parameter": 0.87, "slope_cm-1_per_GPa": 4.0, "kinetic_energy_and_motion": "O 80%, P 17%"}, {"frequency_cm-1": 243, "symmetry": "A′", "allowed_in": "Raman and infrared", "gruneisen_parameter": 0.94, "slope_cm-1_per_GPa": 4.9, "kinetic_energy_and_motion": "O 58%, In 26%, P 17%"}, {"frequency_cm-1": 252, "symmetry": "A′", "allowed_in": "Raman and infrared", "gruneisen_parameter": 0.64, "slope_cm-1_per_GPa": 3.4, "kinetic_energy_and_motion": "O 69%, In 19%"}, {"frequency_cm-1": 255, "symmetry": "A″", "allowed_in": "Raman and infrared", "gruneisen_parameter": 0.56, "slope_cm-1_per_GPa": 3.0, "kinetic_energy_and_motion": "O 86%"}, {"frequency_cm-1": 264, "symmetry": "A′", "allowed_in": "Raman and infrared", "gruneisen_parameter": 0.86, "slope_cm-1_per_GPa": 4.8, "kinetic_energy_and_motion": "O 92%"}, {"frequency_cm-1": 276, "symmetry": "A″", "allowed_in": "Raman and infrared", "gruneisen_parameter": 1.72, "slope_cm-1_per_GPa": 10.0, "kinetic_energy_and_motion": "O 74%, In 17%"}, {"frequency_cm-1": 281, "symmetry": "A′", "allowed_in": "Raman and infrared", "gruneisen_parameter": 1.06, "slope_cm-1_per_GPa": 6.3, "kinetic_energy_and_motion": "O 68%, In 16%, P 16%"}, {"frequency_cm-1": 291, "symmetry": "A″", "allowed_in": "Raman and infrared", "gruneisen_parameter": 0.31, "slope_cm-1_per_GPa": 1.9, "kinetic_energy_and_motion": "O 80%, P 16%"}, {"frequency_cm-1": 300, "symmetry": "A″", "allowed_in": "Raman and infrared", "gruneisen_parameter": 0.68, "slope_cm-1_per_GPa": 4.3, "kinetic_energy_and_motion": "O 68%, P 22%"}, {"frequency_cm-1": 304, "symmetry": "A′", "allowed_in": "Raman and infrared", "gruneisen_parameter": 0.3, "slope_cm-1_per_GPa": 2.0, "kinetic_energy_and_motion": "O 81%, P 18%"}, {"frequency_cm-1": 336, "symmetry": "A″", "allowed_in": "Raman and infrared", "gruneisen_parameter": 0.76, "slope_cm-1_per_GPa": 5.4, "kinetic_energy_and_motion": "O 88%"}, {"frequency_cm-1": 346, "symmetry": "A′", "allowed_in": "Raman and infrared", "gruneisen_parameter": 0.66, "slope_cm-1_per_GPa": 4.8, "kinetic_energy_and_motion": "O 87%"}, {"frequency_cm-1": 355, "symmetry": "A″", "allowed_in": "Raman and infrared", "gruneisen_parameter": 0.39, "slope_cm-1_per_GPa": 3.0, "kinetic_energy_and_motion": "O 91%"}, {"frequency_cm-1": 361, "symmetry": "A′", "allowed_in": "Raman and infrared", "gruneisen_parameter": 0.55, "slope_cm-1_per_GPa": 4.2, "kinetic_energy_and_motion": "O 89%"}, {"frequency_cm-1": 366, "symmetry": "A″", "allowed_in": "Raman and infrared", "gruneisen_parameter": 0.88, "slope_cm-1_per_GPa": 6.9, "kinetic_energy_and_motion": "O 85%"}, {"frequency_cm-1": 377, "symmetry": "A′", "allowed_in": "Raman and infrared", "gruneisen_parameter": 0.56, "slope_cm-1_per_GPa": 4.5, "kinetic_energy_and_motion": "O 87%"}, {"frequency_cm-1": 390, "symmetry": "A″", "allowed_in": "Raman and infrared", "gruneisen_parameter": 0.43, "slope_cm-1_per_GPa": 3.6, "kinetic_energy_and_motion": "O 88%"}, {"frequency_cm-1": 396, "symmetry": "A′", "allowed_in": "Raman and infrared", "gruneisen_parameter": 0.7, "slope_cm-1_per_GPa": 5.9, "kinetic_energy_and_motion": "O 87%"}, {"frequency_cm-1": 410, "symmetry": "A′", "allowed_in": "Raman and infrared", "gruneisen_parameter": 0.45, "slope_cm-1_per_GPa": 3.9, "kinetic_energy_and_motion": "O 84%, P 16%"}, {"frequency_cm-1": 431, "symmetry": "A′", "allowed_in": "Raman and infrared", "gruneisen_parameter": 0.62, "slope_cm-1_per_GPa": 5.7, "kinetic_energy_and_motion": "O 88%"}, {"frequency_cm-1": 440, "symmetry": "A″", "allowed_in": "Raman and infrared", "gruneisen_parameter": 0.38, "slope_cm-1_per_GPa": 3.6, "kinetic_energy_and_motion": "O 91%"}, {"frequency_cm-1": 459, "symmetry": "A″", "allowed_in": "Raman and infrared", "gruneisen_parameter": 0.75, "slope_cm-1_per_GPa": 7.3, "kinetic_energy_and_motion": "O 87%"}, {"frequency_cm-1": 470, "symmetry": "A′", "allowed_in": "Raman and infrared", "gruneisen_parameter": 0.4, "slope_cm-1_per_GPa": 4.0, "kinetic_energy_and_motion": "O 67%, P 32%"}, {"frequency_cm-1": 474, "symmetry": "A″", "allowed_in": "Raman and infrared", "gruneisen_parameter": 0.34, "slope_cm-1_per_GPa": 3.5, "kinetic_energy_and_motion": "O 65%, P 35%"}, {"frequency_cm-1": 495, "symmetry": "A″", "allowed_in": "Raman and infrared", "gruneisen_parameter": 0.33, "slope_cm-1_per_GPa": 3.5, "kinetic_energy_and_motion": "O 61%, P 38%"}, {"frequency_cm-1": 499, "symmetry": "A′", "allowed_in": "Raman and infrared", "gruneisen_parameter": 0.52, "slope_cm-1_per_GPa": 5.5, "kinetic_energy_and_motion": "O 72%, P 28%"}, {"frequency_cm-1": 512, "symmetry": "A″", "allowed_in": "Raman and infrared", "gruneisen_parameter": 0.4, "slope_cm-1_per_GPa": 4.4, "kinetic_energy_and_motion": "O 68%, P 30%"}, {"frequency_cm-1": 521, "symmetry": "A′", "allowed_in": "Raman and infrared", "gruneisen_parameter": 0.31, "slope_cm-1_per_GPa": 3.4, "kinetic_energy_and_motion": "O 67%, P 30%"}, {"frequency_cm-1": 531, "symmetry": "A″", "allowed_in": "Raman and infrared", "gruneisen_parameter": 0.29, "slope_cm-1_per_GPa": 3.3, "kinetic_energy_and_motion": "O 63%, P 34%"}, {"frequency_cm-1": 535, "symmetry": "A′", "allowed_in": "Raman and infrared", "gruneisen_parameter": 0.22, "slope_cm-1_per_GPa": 2.5, "kinetic_energy_and_motion": "O 64%, P 34%"}, {"frequency_cm-1": 553, "symmetry": "A′", "allowed_in": "Raman and infrared", "gruneisen_parameter": 0.49, "slope_cm-1_per_GPa": 5.8, "kinetic_energy_and_motion": "O 68%, P 29%"}, {"frequency_cm-1": 556, "symmetry": "A″", "allowed_in": "Raman and infrared", "gruneisen_parameter": 0.36, "slope_cm-1_per_GPa": 4.2, "kinetic_energy_and_motion": "O 65%, P 33%"}, {"frequency_cm-1": 590, "symmetry": "A′", "allowed_in": "Raman and infrared", "gruneisen_parameter": 0.49, "slope_cm-1_per_GPa": 6.1, "kinetic_energy_and_motion": "O 76%, P 24%"}, {"frequency_cm-1": 592, "symmetry": "A″", "allowed_in": "Raman and infrared", "gruneisen_parameter": 0.53, "slope_cm-1_per_GPa": 6.7, "kinetic_energy_and_motion": "O 76%, P 22%"}, {"frequency_cm-1": 665, "symmetry": "A′", "allowed_in": "Raman and infrared", "gruneisen_parameter": 0.39, "slope_cm-1_per_GPa": 5.5, "kinetic_energy_and_motion": "P 50%, O 50%"}, {"frequency_cm-1": 697, "symmetry": "A″", "allowed_in": "Raman and infrared", "gruneisen_parameter": 0.45, "slope_cm-1_per_GPa": 6.7, "kinetic_energy_and_motion": "P 53%, O 46%"}, {"frequency_cm-1": 708, "symmetry": "A″", "allowed_in": "Raman and infrared", "gruneisen_parameter": 0.38, "slope_cm-1_per_GPa": 5.8, "kinetic_energy_and_motion": "O 51%, P 49%"}, {"frequency_cm-1": 736, "symmetry": "A′", "allowed_in": "Raman and infrared", "gruneisen_parameter": 0.38, "slope_cm-1_per_GPa": 5.9, "kinetic_energy_and_motion": "P 73%, O 27%"}, {"frequency_cm-1": 758, "symmetry": "A′", "allowed_in": "Raman and infrared", "gruneisen_parameter": 0.44, "slope_cm-1_per_GPa": 7.1, "kinetic_energy_and_motion": "P 65%, O 35%"}, {"frequency_cm-1": 783, "symmetry": "A″", "allowed_in": "Raman and infrared", "gruneisen_parameter": 0.39, "slope_cm-1_per_GPa": 6.5, "kinetic_energy_and_motion": "P 79%, O 21%; stretches P–O"}, {"frequency_cm-1": 944, "symmetry": "A′", "allowed_in": "Raman and infrared", "gruneisen_parameter": 0.15, "slope_cm-1_per_GPa": 2.9, "kinetic_energy_and_motion": "O 87%; stretches P–O"}, {"frequency_cm-1": 989, "symmetry": "A″", "allowed_in": "Raman and infrared", "gruneisen_parameter": 0.1, "slope_cm-1_per_GPa": 2.0, "kinetic_energy_and_motion": "O 82%, P 18%; stretches P–O"}, {"frequency_cm-1": 1010, "symmetry": "A″", "allowed_in": "Raman and infrared", "gruneisen_parameter": 0.06, "slope_cm-1_per_GPa": 1.3, "kinetic_energy_and_motion": "O 80%, P 20%; stretches P–O"}, {"frequency_cm-1": 1046, "symmetry": "A′", "allowed_in": "Raman and infrared", "gruneisen_parameter": 0.11, "slope_cm-1_per_GPa": 2.5, "kinetic_energy_and_motion": "O 73%, P 27%; stretches P–O"}, {"frequency_cm-1": 1087, "symmetry": "A′", "allowed_in": "Raman and infrared", "gruneisen_parameter": -0.07, "slope_cm-1_per_GPa": -1.6, "kinetic_energy_and_motion": "O 75%, P 25%; stretches P–O"}, {"frequency_cm-1": 1099, "symmetry": "A″", "allowed_in": "Raman and infrared", "gruneisen_parameter": 0.13, "slope_cm-1_per_GPa": 3.0, "kinetic_energy_and_motion": "O 83%, P 17%; stretches P–O"}, {"frequency_cm-1": 1117, "symmetry": "A″", "allowed_in": "Raman and infrared", "gruneisen_parameter": -0.15, "slope_cm-1_per_GPa": -3.5, "kinetic_energy_and_motion": "O 85%; stretches P–O"}, {"frequency_cm-1": 1118, "symmetry": "A′", "allowed_in": "Raman and infrared", "gruneisen_parameter": 0.04, "slope_cm-1_per_GPa": 1.1, "kinetic_energy_and_motion": "O 88%; stretches P–O"}, {"frequency_cm-1": 1129, "symmetry": "A′", "allowed_in": "Raman and infrared", "gruneisen_parameter": 0.03, "slope_cm-1_per_GPa": 0.8, "kinetic_energy_and_motion": "O 89%; stretches P–O"}, {"frequency_cm-1": 1162, "symmetry": "A″", "allowed_in": "Raman and infrared", "gruneisen_parameter": 0.11, "slope_cm-1_per_GPa": 2.6, "kinetic_energy_and_motion": "O 76%, P 24%; stretches P–O"}, {"frequency_cm-1": 1169, "symmetry": "A″", "allowed_in": "Raman and infrared", "gruneisen_parameter": 0.05, "slope_cm-1_per_GPa": 1.2, "kinetic_energy_and_motion": "O 75%, P 25%; stretches P–O"}, {"frequency_cm-1": 1201, "symmetry": "A′", "allowed_in": "Raman and infrared", "gruneisen_parameter": 0.07, "slope_cm-1_per_GPa": 1.9, "kinetic_energy_and_motion": "O 72%, P 28%; stretches P–O"}, {"frequency_cm-1": 1219, "symmetry": "A′", "allowed_in": "Raman and infrared", "gruneisen_parameter": 0.17, "slope_cm-1_per_GPa": 4.5, "kinetic_energy_and_motion": "O 56%, P 44%; stretches P–O"}, {"frequency_cm-1": 1225, "symmetry": "A″", "allowed_in": "Raman and infrared", "gruneisen_parameter": 0.19, "slope_cm-1_per_GPa": 5.0, "kinetic_energy_and_motion": "O 58%, P 42%; stretches P–O"}, {"frequency_cm-1": 1237, "symmetry": "A′", "allowed_in": "Raman and infrared", "gruneisen_parameter": 0.14, "slope_cm-1_per_GPa": 3.7, "kinetic_energy_and_motion": "O 58%, P 42%; stretches P–O"}, {"frequency_cm-1": 1254, "symmetry": "A″", "allowed_in": "Raman and infrared", "gruneisen_parameter": 0.19, "slope_cm-1_per_GPa": 5.1, "kinetic_energy_and_motion": "O 56%, P 44%; stretches P–O"}, {"frequency_cm-1": 1258, "symmetry": "A′", "allowed_in": "Raman and infrared", "gruneisen_parameter": 0.18, "slope_cm-1_per_GPa": 4.8, "kinetic_energy_and_motion": "O 58%, P 42%; stretches P–O"}, {"frequency_cm-1": 1328, "symmetry": "A″", "allowed_in": "Raman and infrared", "gruneisen_parameter": 0.1, "slope_cm-1_per_GPa": 2.9, "kinetic_energy_and_motion": "O 59%, P 41%; stretches P–O"}], "bulk_modulus_GPa": 47, "percent_change_of_axes_for_1_percent_of_volume": {"a": 0.3, "b": 0.2, "c": 0.31}}, "structure": {"cell": {"a": 13.616, "b": 6.611, "c": 9.703, "beta": 127.56}, "sites": [["In", "4a", 0, 0.2352, 0], ["P", "4a", 0.1447, 0.1045, 0.8289], ["P", "4a", 0.2438, 0.4291, 0.7293], ["P", "4a", 0.355, 0.0835, 0.671], ["O", "4a", 0.0367, 0.1198, 0.831], ["O", "4a", 0.1359, 0.0478, 0.2086], ["O", "4a", 0.1605, 0.4167, 0.0973], ["O", "4a", 0.1685, 0.3211, 0.785], ["O", "4a", 0.2599, 0.2599, 0.6267], ["O", "4a", 0.27, 0.073, 0.0189], ["O", "4a", 0.3661, 0.4944, 0.8902], ["O", "4a", 0.397, 0.0142, 0.3372], ["O", "4a", 0.4523, 0.1621, 0.6598]], "relaxed_in": "r²SCAN", "starting_structure": "a calculated one from the Materials Project"}, "ground_state": {"method": "r²SCAN", "program": "dft", "energy_above_hull_meV_per_atom": 0, "magnetic_order": "none"}, "notes_on_the_results": {"notes": ["A separate calculation of its harmonic spectrum, by frozen waves, found no imaginary mode at its own wavevectors."]}, "run_times": {"this_property": ["r²SCAN relaxation in a fixed cell, 7 runs (26 atoms, 120 k-points): from 30 s (4 steps) to 64 s (7 steps) on 16 vCPUs (AMD EPYC), summing to 4.8 min.", "r²SCAN DFPT Γ-point phonons with their ground state, 3 runs (26 atoms, 36 k-points): 44 to 78 s each on 16 vCPUs (AMD EPYC), summing to 2.9 min.", "Together these used 2.0 vCPU-hours."]}}